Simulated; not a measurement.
{"formula": "WSb2O6", "space_group": "P-1", "property": "point defect", "of": {"defect": "Ho on Sb's site", "site": ["Sb", "2i", 0.425, 0.374, 0.3319]}, "method": {"name": "r²SCAN supercell at one k-point, searched from several starting structures in PBEsol, relaxed in VASP, given its energies by single points in our DFT code, corrected for its size, and set against HSE06's band edges, with the 4f electrons of Ho held in the core, as many as Ho³⁺ has", "program": "VASP 6.6.1 for the supercells' structures, with our DFT code for their energies, our DFT code for the band edges and the permittivity, and pydefect 0.10.1 for the correction", "known_error": "This sort of defect wasn't checked systematically, but donors' levels deeper than 0.1 eV were 0.4 eV from measured ones on average, and anion vacancies' 0.6 eV; any level at which the 4f shell of Ho gains or loses an electron is missing, and so is any charge that needs one; formation energies were 0.5 eV off for Schottky and Frenkel pairs, nearly all in halides, and a like calculation of neutral oxygen vacancies was 0.8 eV off. All those tests but the oxygen vacancies' had VASP's energies for the supercells, and not our DFT code's. The cells weren't relaxed again in our DFT code, which would usually change the energies only slightly."}, "notes": ["The 4f electrons of Ho are held in the core, so any band edge, level or trapping that they would bring is left out.", "O₂ is taken as no richer than at 1000 K and 1 bar, and all else is at 0 K.", "An electron that might trap itself beside it wasn't sought. Only the nearest neighbours are listed, so longer bonds may be left out. In such a compound of W, HSE06's gap may be too wide as well as too narrow, and the levels' depths err with it. The edges' error also passes into the formation energies of charged states, and of those with a shallow or localised carrier.", "The remaining notes are on the crystal's structure and ground state.", "The gap in r²SCAN is typically 20 to 30% too narrow, by our tests."], "caution": "Some of these results are doubtful; see the notes after them.", "values": {"host_band_gap_eV": 2.44, "stable_charges": [0], "further_charges_may_be_stable": true, "transition_levels": [], "formation_energy_with_fermi_level_at_valence_band_top_eV": {"0": 1.05}, "formation_energy_with_fermi_level_in_mid_gap_eV": 1.05, "growth_for_these_energies": {"favours_the_defect": "most", "chemical_potentials_from_elements_at_0_K_eV": {"Ho": -6.89, "Sb": 0.0}, "in_equilibrium_with": ["solid Ho₂WO₆ from the Materials Project"]}}, "structure": {"cell": {"a": 7.471, "b": 7.501, "c": 10.252, "alpha": 70.81, "beta": 71.17, "gamma": 83.31}, "sites": [["W", "2i", 0.2277, 0.2714, 0.0107], ["W", "2i", 0.2681, 0.7734, -0.0002], ["Sb", "2i", 0.0683, 0.1255, 0.671], ["Sb", "2i", 0.1279, 0.5683, 0.6682], ["Sb", "2i", 0.3787, 0.9235, 0.3335], ["Sb", "2i", 0.425, 0.374, 0.3319], ["O", "2i", 0.0246, 0.7439, 0.9432], ["O", "2i", 0.0895, 0.7337, 0.1866], ["O", "2i", 0.1241, 0.8023, 0.434], ["O", "2i", 0.1942, 0.3774, 0.5635], ["O", "2i", 0.2424, 0.0895, 0.1852], ["O", "2i", 0.2504, 0.4747, 0.0599], ["O", "2i", 0.2453, 0.0253, 0.9435], ["O", "2i", 0.2659, 0.4031, 0.813], ["O", "2i", 0.3079, 0.1173, 0.4354], ["O", "2i", 0.3833, 0.69, 0.5626], ["O", "2i", 0.4011, 0.7576, 0.8147], ["O", "2i", 0.4749, 0.7541, 0.0577]], "relaxed_in": "r²SCAN", "starting_structure": "a calculated one from the Materials Cloud three-dimensional crystals database, as copied in the data set Massive Atomic Diversity"}, "ground_state": {"method": "r²SCAN", "program": "our DFT code", "energy_above_hull_meV_per_atom": 0, "magnetic_order": "none"}, "notes_on_the_results": {"notes": ["Charges from +2 to −2 were calculated, in a supercell of 72 atoms whose images lie 10.0 Å apart. There, at one mean-value k-point, away from Γ, VASP relaxed 17 defect structures with PBEsol, and then, with r²SCAN, the best at each charge that the defect held. A relaxation stops, often at its first step in the second functional, once it is predicted to gain under 4 meV more in the first or 8 meV in the second, and that gain is counted. One that runs out of steps may have up to 50 meV left. The size correction (after Kumagai and Oba) uses a static permittivity of 19 to 76 by axis. Of three sites it is on the one that is lowest at a charge of 0, by 0.09 and 0.09 eV in PBEsol. Its other charges were started only there, and on another site its levels may differ. Of the four sites that Sb has, only three were calculated.", "Aligned by the mean electrostatic potential, HSE06's valence-band top lies 0.42 eV below r²SCAN's, and its conduction-band bottom 0.30 eV above r²SCAN's, whose gap is 1.72 eV with the supercell's settings. These values leave out spin–orbit coupling, which narrows the ground state's gap by 0.02 eV. Unless it is said below, a deep level stays put while those edges move, so its depth changes by that edge's shift.", "The formation energies and levels are from single points in our DFT code with r²SCAN, at the same k-point, on the structures that VASP relaxed: the perfect cell's and the defect's at charges of +2, +1, 0 and −2, and also as the trapped hole distorts it. The elements' energies are our DFT code's too, as the chemical potentials are. The structures, the spins, the orbitals that decide which states count and the relaxation that follows a capture are VASP's. So are r²SCAN's own gap and band edges above, and the energy by which the perfect crystal traps a carrier, which therefore compares only roughly with the energies here. Our DFT code holds the 4f electrons of Ho in the core too, with an f projector that was set by agreement with VASP.", "It isn't clear whether one of its orbitals shifts with a band edge from r²SCAN to HSE06, which leaves its acceptor level unsettled.", "At a charge of 0, it has 6 O at 2.17 to 2.58 Å, where Sb had 4 O at 1.99 to 2.45 Å, and lies 0.3 Å off the site. At a charge of +1 the defect has the localised hole. 33% of its orbital is on one Sb, with 42% in all on four O nearby. The Sb's 4 bonds to O, of 2.00 to 2.41 Å, change by between −0.11 and +0.08 Å. At one O, the angle between its two bonds closes from 142° to 130°. Another bond of 2.66 Å, between one O and one Sb, shortens by 0.37 Å.", "The following capture's numbers are only for information, and aren't settled, since the energy of one of its two charges isn't. At a charge of +1 the defect can capture an electron from the conduction-band bottom, which frees 2.03 eV. The atoms then move, by 4.2 amu^½ Å in mass-weighted distance, and give 0.85 eV to phonons, so the emission peaks at 1.18 eV. Of that relaxation, 0.24 eV is the correction for the cell's size, mostly for the ions' polarisation beyond it. The motion and its forces are only those within the cell. By the forces that set off that motion, the phonons' mean energy is 59 meV, and so the Huang–Rhys factor is 14. That makes the band 0.53 eV wide at half its height in the cold, and 0.59 eV at 300 K. The two states' parabolas cross 0.41 eV up, which is the classical barrier to capture without light. Any error in HSE06's gap passes into these energies.", "These further numbers aren't settled. A state at a charge of +2 isn't counted, since this method can't put a further, loosely held hole on the same footing as the trapped first one. A state at a charge of −2 isn't counted, since a carrier is too loosely held for this method to be trusted on its energy. If they are counted, then by r²SCAN's own states, at +2, +1, 0 and −2, without the trapped one, (+2/+1) lies 0.02 eV above the valence-band top, and (0/−2) lies 0.03 eV below the conduction-band bottom. A carrier in a wide orbital is counted from its band edge there, and moves with it from r²SCAN to HSE06. The energy of so spread an electron depends on the cell. At its one k-point, the perfect crystal's lowest empty level lies 0.16 eV above the conduction-band bottom. The energy of so spread a hole depends on the cell. At its one k-point, the perfect crystal's highest filled level lies 0.27 eV below the valence-band top.", "A hole traps itself beside it by 0.46 eV, and in the perfect crystal by 0.35 eV, both by VASP, so the defect hardly binds it, and the energy and levels at a charge of +1 aren't counted.", "These numbers aren't settled, and are only for information. With the Fermi level at the valence-band top, the formation energy came out at 0.64 eV at a charge of +1. A localised carrier's energy is from an orbital of the distorted cell without it, and moves with its band edge from r²SCAN to HSE06. Counted from the valence-band top, the runs put the level (+1/0) at 0.41 eV."]}, "run_times": {"this_property": ["Our DFT code, r²SCAN single point (36 atoms, 18 k-points): 23 s on 4 vCPUs (Intel Xeon 6975P-C).", "Our DFT code, HSE06 single point (36 atoms, 18 k-points): 93 s on 32 vCPUs (AMD EPYC).", "Our DFT code, r²SCAN single point with band energies (36 atoms, 45 k-points, bands at 4 k-points): 56 s on 4 vCPUs (Intel Xeon 6975P-C).", "Our DFT code, r²SCAN DFPT Γ-point phonons, permittivity and Born charges with their ground state (36 atoms, 40 k-points, further k-points of its own for the field's response): 6.6 min on 16 vCPUs (AMD EPYC).", "Our DFT code, r²SCAN DFPT Γ-point phonons with their ground state (36 atoms, 140 k-points): 23 min on 16 vCPUs (AMD EPYC).", "pydefect, finite-size charge corrections, 24 runs: 2 to 5 s each on 4 vCPUs, summing to 70 s.", "Our DFT code, r²SCAN single point, 5 runs (72 atoms, 1 k-point): from 17 s to 31 s (spin-polarised, charged cell) on 16 vCPUs (Intel Xeon), summing to 1.8 min.", "Our DFT code, r²SCAN single point (72 atoms, 1 k-point): 1.8 min on 4 vCPUs (Intel Xeon).", "Our DFT code, r²SCAN single point with band energies (36 atoms, 45 k-points, bands at 12 k-points): 3.3 min on 4 vCPUs (Intel Xeon).", "Its runs, timed or not, include those on the perfect crystal, and any on an element, but not those behind its hull of competing phases."]}}